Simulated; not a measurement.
{"fragment": "CH3NCH", "formula": "C2H4N", "face": "TiSi(210)", "about": "Part of a network of reactions for the thermal atomic layer deposition of TiSi on itself. The slab was cut from the crystal at rev-vdW-DF2's lattice (a = 6.520, b = 3.632, c = 4.994 Å), and is 8.2 Å thick, with its lowest 56% of atoms held and Si outermost. In rev-vdW-DF2 it had the lowest surface energy of 38 endings of 9 low-index faces that aren't polar, each in its smallest cell, at chemical potentials midway between those of the film's equilibria with its two neighbouring solids. In rev-vdW-DF2's tests of this slab with Cl, CO and an adatom, a finer k-mesh than the energies' moved an energy of adsorption by up to 0.005 eV (0.3%), a wider cell (where the site was the same) by 0.006 eV (0.4%), and more held layers by 0.03 eV (1.6%), where the percentages are of those energies' mean size.", "method": "Plane-wave PAW DFT. rev-vdW-DF2 made the structures and vibrations, from starts that learned potentials proposed, and r²SCAN+rVV10, optB88-vdW and RPBE are single points on those structures. optB88-vdW is close kin to rev-vdW-DF2, so their agreement shows little, and RPBE has no dispersion, so it binds large fragments too weakly. A star marks what is adsorbed. Each fragment is alone in its cell on a clean face, where a film that grows is crowded and rough. Energies are electronic, with no zero-point energy unless they say so. The slab is Ti32Si32, with its lowest 36 atoms held, in a cell of 0.97 nm² by 25 Å, with a dipole correction. Its k-mesh is 2×2 shifted for structures and 3×3 shifted for energies, which are extrapolated from a Gaussian smearing of 0.2 eV. Each energy had a search for lower electronic states. rev-vdW-DF2's also tested for a magnet, and the other methods have spin only where it found one. Free molecules and solids were relaxed in rev-vdW-DF2 too, in cells and meshes of their own, and each method has one cutoff for them and the slab. Atoms count as bonded within 1.22 times the sum of their covalent radii plus 0.1 Å, and hollows of different stacking aren't told apart. Wavenumbers are with the slab held still, so by the reduced mass the stretch of a bond to one of its atoms is too low, by up to about half where that atom is much the lighter.", "search": "The learned potential PET-MAD relaxed 112 starts, which were made by docking it at random sites. It then tried 64 changes to the lowest. Another learned potential relaxed 144 more starts. DFT relaxed 5 of the proposed structures.", "known_errors": ["Against 9 binding energies of H, O and small molecules on Ru, Rh and Ir, derived from measurements, the mean absolute error was 0.33 eV (29% of the mean size) in rev-vdW-DF2, 0.49 (43%) in r²SCAN+rVV10, 0.33 (29%) in optB88-vdW and 0.29 (25%) in RPBE. In rev-vdW-DF2, all of them were too strong. RPBE's error is mostly that of NH₃ and two alkanes, which it binds too weakly or not at all. In rev-vdW-DF2, 7 differences between them of over 0.2 eV (0.61 on average) were 25% off, and 100% had the right sign. So rev-vdW-DF2 missed our pass mark (0.2 eV and 25%, with differences under 50% off and 85% right in sign). Trends between faces are barely tested. No measured case had a halogen, a precursor or a large ligand, or was on Mo or a compound.", "A random 75 early fragments were searched again, about three times as hard and from another seed. In rev-vdW-DF2 that found a state over 0.1 eV lower (3% of a mean formation energy) in 6 of them, by at most 0.8 eV. The larger ones among them had had about 50 to 65 starts on PET-MAD, where later ones have 112."], "formation_energy_eV": {"reaction": "2 CH4(g) + NH3(g) → CH3NCH* + 3.5 H2(g)", "rev-vdW-DF2": 1.88, "r²SCAN+rVV10": 2.24, "optB88-vdW": 1.82, "RPBE": 3.08, "range": "1.26 eV, 56% of their mean size (0.42 eV without RPBE)", "signs": "agree"}, "in_rev-vdW-DF2": {"bonded": "C to 1 Si and 1 Ti; N to 2 Ti", "bonds_to_the_slab_Å": {"C1–Si(s)": [1.85], "C1–Ti(s)": [2.23], "N3–Ti(s)": [2.11, 2.37]}, "own_bonds_Å": {"C1–H2": 1.1, "C1–N3": 1.37, "N3–C4": 1.47, "C4–H5": 1.1, "C4–H6": 1.1, "C4–H7": 1.1}, "bader_charge_e": -1.31, "bader_charges_e": {"C1": -0.52, "H2": 0.04, "N3": -1.18, "C4": 0.31, "H5": 0.01, "H6": 0.0, "H7": 0.02}, "work_function_eV": {"clean": 4.59, "with_it": 4.14}, "d_band_centre_of_the_bonded_atoms_when_clean_eV": 1.05, "largest_move_of_a_slab_atom_Å": 0.34, "wavenumbers_cm-1": "111 150 194 258 304 370 406 620 704 948 1072 1079 1218 1256 1386 1419 1421 2903 2971 2986 2992", "poses_and_their_eV_above_it_on_the_structures_mesh": [["C to 1 Si and 2 Ti; N to 1 Ti", 0.0], ["C to 1 Si and 1 Ti; N to 2 Ti", 0.0], ["C to 1 Si and 1 Ti; N to 2 Ti", 0.05], ["C to 2 Ti; N to 1 Si and 1 Ti", 0.11], ["C to 1 Si and 2 Ti; N to 1 Ti", 0.15]], "structure_Å": "C1 0.00 0.00 1.32; H2 0.06 -0.47 2.31; N3 -0.92 0.99 1.09; C4 -1.80 1.31 2.22; H5 -2.10 0.39 2.76; H6 -2.71 1.82 1.87; H7 -1.26 1.97 2.91; Ti(s) -1.23 -0.89 -0.31; Si(s) 1.31 -0.17 0.02; Ti(s) -0.67 2.01 -0.74"}, "run_times": ["a search for a fragment's poses with the learned potential PET-MAD (71 atoms): 355 s on 16 vCPUs (AMD EPYC).", "relaxations with a learned potential, and not DFT (71 atoms): 30 s on one shared H100.", "rev-vdW-DF2 relaxation of a slab, 6 runs (64 to 71 atoms): 46 to 115 s each on 16 vCPUs (AMD EPYC, Intel Xeon).", "rev-vdW-DF2 single point on a slab, with a search for lower electronic states, 4 runs (64 to 71 atoms): 60 to 616 s each on 16 vCPUs (AMD EPYC, Intel Xeon).", "r²SCAN+rVV10 single point on a slab, with a search for lower electronic states, 2 runs (64 to 71 atoms): 213 to 346 s each on 16 vCPUs (Intel Xeon).", "optB88-vdW single point on a slab, with a search for lower electronic states, 2 runs (64 to 71 atoms): 35 to 72 s each on 16 vCPUs (AMD EPYC, Intel Xeon).", "RPBE single point on a slab, with a search for lower electronic states, 2 runs (64 to 71 atoms): 23 to 32 s each on 16 vCPUs (AMD EPYC, Intel Xeon).", "rev-vdW-DF2 force constants of an adsorbate by finite differences in the DFT code, 2 runs (71 atoms): 139 to 422 s each on 16 vCPUs (AMD EPYC)."]}